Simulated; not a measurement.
{"formula": "K4Ge(P2S6)2", "space_group": "C2/c", "property": "relaxed structure and ground state", "method": {"name": "vdW-DF2", "program": "VASP 6.6.1", "in_general": "The crystal is relaxed with density functional theory in VASP, a plane-wave PAW code, using vdW-DF2, a nonlocal van der Waals functional, with spin. DFT starts from a learned potential's guess (PET-MAD or PET-OMat) where that lies near the starting structure, and from the starting structure too where the guess goes far. A few collinear magnetic orders are tried wherever a moment survives, and the relaxation keeps the starting symmetry unless such an order lowers it. All this is at 0 K, for perfectly ordered crystals, without zero-point energy, spin–orbit coupling or a Hubbard U. VASP gives the energies, forces and stresses, and our own optimiser moves the atoms and the cell, with the stress corrected for the finite cutoff."}, "values": {"volume_Å3_per_atom": 27.73, "density_g_per_cm3": 2.1, "formation_energy_eV_per_atom": -0.72, "band_gap_eV": 1.66, "least_direct_gap_eV": 1.69, "magnetic_order": "none"}, "structure": {"cell": {"a": 12.421, "b": 7.964, "c": 23.89, "beta": 99.69}, "sites": [["K", "8f", 0.103, 0.0923, 0.1843], ["K", "8f", 0.1814, 0.4787, 0.544], ["Ge", "4e", 0, 0.5432, 0.25], ["P", "8f", 0.0993, 0.2802, 0.8764], ["P", "8f", 0.1488, 0.4354, 0.3846], ["S", "8f", 0.0401, 0.3013, 0.4194], ["S", "8f", 0.064, 0.3151, 0.6783], ["S", "8f", 0.0803, 0.2026, 0.9536], ["S", "8f", 0.1437, 0.3752, 0.2915], ["S", "8f", 0.1956, 0.1444, 0.8325], ["S", "8f", 0.1937, 0.0766, 0.5778]], "relaxed_in": "vdW-DF2", "starting_structure": "a measured one from the Crystallography Open Database", "before_relaxation": {"space_group": "C2/c", "cell": {"a": 12.169, "b": 7.838, "c": 23.185, "beta": 100.19}, "sites": [["K", "8f", 0.0974, 0.0821, 0.1841], ["K", "8f", 0.1862, 0.4786, 0.5458], ["Ge", "4e", 0, 0.5367, 0.25], ["P", "8f", 0.0955, 0.2906, 0.874], ["P", "8f", 0.1473, 0.4357, 0.3834], ["S", "8f", 0.0406, 0.3019, 0.4192], ["S", "8f", 0.0655, 0.3275, 0.6797], ["S", "8f", 0.0764, 0.2097, 0.9511], ["S", "8f", 0.1413, 0.3722, 0.2922], ["S", "8f", 0.1899, 0.159, 0.8285], ["S", "8f", 0.1951, 0.0711, 0.5783]]}}, "measured": ["Measured at an unlisted temperature: a = 12.169 Å, b = 7.838 Å, c = 23.185 Å and β = 100.19° (Morris et al., Journal of the American Chemical Society, 2012; COD 4119038). The relaxed volume is 7.0% larger. In the measured cell, the relaxed fractional coordinates put every atom within 0.16 Å of its measured place."], "notes_on_the_results": {"notes": ["Relaxed K₄Ge(P₂S₆)₂: space group C2/c, 42 atoms in the primitive cell, 27.73 Å³ per atom, 2.10 g/cm³", "Neighbours: K1 and K2 have 9 S at 3.24 to 4.12 Å [more S from 4.08 Å]. Ge has 4 S (2 at 2.30 and 2 at 2.32 Å) [GeS₄ tetrahedron, angles 105 to 121°]. P1 has 3 S (1 at 2.00, 1 at 2.03 and 1 at 2.24 Å) and 1 P at 2.35 Å. P2 has 3 S (2 at 2.01 and 1 at 2.26 Å, the nearest two 117° apart) and 1 P at 2.35 Å. S1 and S6 have 1 P at 2.01 Å and 3 K at 3.24 to 3.55 Å. S2 has 1 P at 2.24 Å, 1 Ge at 2.30 Å (P–S–Ge 96°) and 2 K at 3.28 and 3.96 Å. S3 has 1 P at 2.00 Å and 3 K (1 at 3.43, 1 at 3.45 and 1 at 3.93 Å). S4 has 1 P at 2.26 Å, 1 Ge at 2.32 Å (P–S–Ge 101°) and 3 K (1 at 3.38, 1 at 3.55 and 1 at 3.92 Å). S5 has 1 P at 2.03 Å and 2 K at 3.34 and 3.35 Å. The shortest K–P distance is 3.78 Å.", "Formation energy: −0.720 eV per atom, from bcc K (space group Im-3m), Ge (space group Fd-3m), black P (space group Cmce; measured enthalpies usually start from red P or else from white P, which lies higher) and orthorhombic S₈ (space group Fddd).", "Magnetism: no moments survive from a start with parallel spins.", "Band gap (vdW-DF2): 1.66 eV, indirect, from a point near k = (0.33, 0, −0.5) to a point near k = (0, 0.2, 0). At their nearest, the two edges' k-points lie 0.25 Å⁻¹ apart. The least direct gap is 1.69 eV, at Γ. Here k is in the reciprocal axes of the conventional cell."]}, "run_times": {"this_calculation": ["The learned potential PET-MAD, first guess at the structure, which DFT may not use (42 atoms): 14 s on 4 vCPUs (AMD EPYC).", "VASP, vdW-DF2 single point, 2 runs (42 atoms): 3.7 min (9 k-points, spin-polarised, light settings) and 5.3 min (24 k-points) on 32 vCPUs (AMD EPYC).", "The learned potential PET-OMat, finite-difference Hessian to precondition DFT's relaxation (42 atoms): 11 s on 4 vCPUs (AMD EPYC).", "VASP, vdW-DF2 relaxation (42 atoms, 9 k-points, 7 steps): 17 min on 32 vCPUs (AMD EPYC).", "VASP, vdW-DF2 single point with band energies (42 atoms, 9 k-points, bands at 89 k-points): 25 min on 32 vCPUs (AMD EPYC).", "Together these used 27 vCPU-hours."]}}